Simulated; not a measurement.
{"formula": "Ba2SrHf2O7", "space_group": "I4/mmm", "property": "electronic permittivity and Born charges", "method": {"name": "HSE06 perturbation theory, with the ions held, on the structure from r²SCAN", "program": "dft", "known_error": "In our tests of HSE06 on 19 crystals without moments, the electronic permittivity was typically 2% from the measured one, and at worst 35% too low."}, "notes": ["The indices and the reflectance, at normal incidence, hold well below the gap and above the vibrations, and the polarisability is by Clausius and Mossotti's relation. A single permittivity is a mean over directions, and the single index and the reflectance follow from the mean electronic permittivity. The principal indices are listed lowest first, and the birefringence is their spread.", "Tensors have x along a and y in the plane of a and b, and a Born tensor is that of the atom at its site's listed position, with a row for each direction of the field. An element's sites are numbered in the structure's order.", "The structure's stability wasn't tested in HSE06.", "The values leave out spin–orbit coupling.", "The remaining notes are on the crystal's structure and ground state.", "The gap in r²SCAN is typically 20 to 30% too narrow, by our tests."], "structure": {"cell": {"a": 4.145, "c": 21.689}, "sites": [["Ba", "4e", 0, 0, 0.1856], ["Sr", "2a", 0, 0, 0], ["Hf", "4e", 0, 0, 0.4048], ["O", "2b", 0, 0, 0.5], ["O", "4e", 0, 0, 0.3082], ["O", "8g", 0, 0.5, 0.093]], "relaxed_in": "r²SCAN", "starting_structure": "a calculated one from the Alexandria database"}, "values": {"electronic_permittivity": 3.87, "refractive_index": 1.97, "principal_refractive_indices": [1.965, 1.965, 1.974], "birefringence": 0.009, "reflectance_below_the_gap": 0.106, "electronic_polarisability_Å3_per_formula_unit": 21.8, "electronic_permittivity_tensor": [[3.86, 0, 0], [0, 3.86, 0], [0, 0, 3.9]], "born_charges_e": [{"site": "Ba", "mean": 2.66, "tensor": [[2.56, 0, 0], [0, 2.56, 0], [0, 0, 2.88]]}, {"site": "Sr", "mean": 2.58, "tensor": [[2.58, 0, 0], [0, 2.58, 0], [0, 0, 2.59]]}, {"site": "Hf", "mean": 5.44, "tensor": [[5.52, 0, 0], [0, 5.52, 0], [0, 0, 5.27]]}, {"site": "O1", "mean": -2.73, "tensor": [[-1.83, 0, 0], [0, -1.83, 0], [0, 0, -4.51]]}, {"site": "O2", "mean": -2.61, "tensor": [[-2.13, 0, 0], [0, -2.13, 0], [0, 0, -3.56]]}, {"site": "O3", "mean": -2.71, "tensor": [[-4.37, 0, 0], [0, -1.95, 0], [0, 0, -1.82]]}]}, "ground_state": {"method": "r²SCAN", "program": "dft", "energy_above_hull_meV_per_atom": 36, "magnetic_order": "none"}, "run_times": {"this_property": ["HSE06 single point (12 atoms, 25 k-points): 25 s on 16 vCPUs (Intel Xeon).", "HSE06 DFPT permittivity and Born charges with their ground state (12 atoms, 25 k-points, further k-points of its own for the field's response): 86 s on 16 vCPUs (Intel Xeon).", "Together these used 30 vCPU-minutes."]}}